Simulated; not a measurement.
{"formula": "C15H19NO4S", "space_group": "P2_1", "property": "relaxed structure and formation energy", "method": {"name": "r²SCAN+rVV10", "program": "dft", "known_error": "On molecular and organic crystals with hydrogen in our tests, none with a Hubbard U, it put 14 formation energies 0.1 eV per atom below their measured enthalpies, and made volumes 5% too small, on average. Its competing phases and elements may have used any of our builds. Put on one zero, their energies agreed within 0.13 meV per atom in nine of ten, but about one magnetic run in fifty ended in another state."}, "notes": ["The hull is built from a list of measured and predicted phases of these elements, in the same method. Most of those were relaxed by a learned potential and then loosely by DFT, which in a few left the potential's cell as it was.", "The formation energy leaves out zero-point energy, which matters with so much hydrogen.", "The cohesive energy is relative to free atoms, and not to free molecules.", "An organic compound can lie far above the hull and still keep, since its bonds change only over high barriers.", "The groups are judged by their atoms' distances, and leave out bonds to metals.", "A label such as C1 counts that element's sites, in the structure's order.", "The formation energy is relative to graphite, H₂ molecules, O₂ molecules, N₂ molecules and orthorhombic S₈.", "Our list of phases has no other structure of this formula, so none was compared.", "In a crystal of molecules, the gap in r²SCAN+rVV10 was typically 35 to 45% narrower than by G₀W₀ in our tests."], "structure": {"cell": {"a": 10.097, "b": 6.126, "c": 11.821, "beta": 101.23}, "sites": [["C", "2a", 0.0065, 0.017, 0.2281], ["C", "2a", 0.018, 0.3498, 0.8533], ["C", "2a", 0.0593, 0.7168, 0.7946], ["C", "2a", 0.1001, 0.9829, 0.342], ["C", "2a", 0.1066, 0.3832, 0.9575], ["C", "2a", 0.1483, 0.7498, 0.8989], ["C", "2a", 0.1719, 0.5834, 0.9803], ["C", "2a", 0.1933, 0.7395, 0.5142], ["C", "2a", 0.2865, 0.7301, 0.4267], ["C", "2a", 0.2937, 0.5, 0.3785], ["C", "2a", 0.3082, 0.9573, 0.2618], ["C", "2a", 0.3503, 0.2754, 0.7286], ["C", "2a", 0.4379, 0.6581, 0.7618], ["C", "2a", 0.4928, 0.8663, 0.0867], ["C", "2a", 0.4679, 0.4173, 0.7858], ["H", "2a", 0.034, 0.6952, 0.1648], ["H", "2a", 0.0389, 0.8478, 0.7316], ["H", "2a", 0.114, 0.1369, 0.39], ["H", "2a", 0.124, 0.254, 0.0213], ["H", "2a", 0.1944, 0.5887, 0.563], ["H", "2a", 0.1973, 0.907, 0.917], ["H", "2a", 0.2206, 0.8762, 0.5735], ["H", "2a", 0.239, 0.6103, 0.0626], ["H", "2a", 0.2417, 0.3256, 0.2422], ["H", "2a", 0.2609, 0.316, 0.7635], ["H", "2a", 0.3295, 0.3004, 0.6354], ["H", "2a", 0.3896, 0.7735, 0.4682], ["H", "2a", 0.3378, 0.6938, 0.7788], ["H", "2a", 0.3742, 0.1032, 0.7459], ["H", "2a", 0.408, 0.9664, 0.045], ["H", "2a", 0.4391, 0.6952, 0.6716], ["H", "2a", 0.4206, 0.3979, 0.9538], ["H", "2a", 0.4663, 0.6943, 0.0743], ["H", "2a", 0.4887, 0.2626, 0.184], ["O", "2a", 0.2285, 0.478, 0.2711], ["O", "2a", 0.2736, 0.104, 0.1904], ["O", "2a", 0.3541, 0.3545, 0.437], ["O", "2a", 0.4223, 0.8443, 0.2725], ["N", "2a", 0.2334, 0.8896, 0.338], ["S", "2a", 0.0271, 0.7828, 0.4276]], "relaxed_in": "r²SCAN+rVV10", "before_relaxation": {"source": "a measured one from the Crystallography Open Database", "space_group": "P2_1", "cell": {"a": 10.308, "b": 6.379, "c": 12.174, "beta": 100.71}, "sites": [["C", "2a", 0.0012, 0, 0.2251], ["C", "2a", 0.0206, 0.3305, 0.8502], ["C", "2a", 0.0657, 0.6849, 0.8016], ["C", "2a", 0.0911, 0.9747, 0.3354], ["C", "2a", 0.107, 0.356, 0.9531], ["C", "2a", 0.1511, 0.7073, 0.9019], ["C", "2a", 0.1718, 0.5515, 0.9763], ["C", "2a", 0.1843, 0.7548, 0.5058], ["C", "2a", 0.2743, 0.739, 0.4187], ["C", "2a", 0.28, 0.5138, 0.3762], ["C", "2a", 0.2991, 0.965, 0.2631], ["C", "2a", 0.3691, 0.2932, 0.7354], ["C", "2a", 0.4455, 0.6643, 0.7534], ["C", "2a", 0.4758, 0.9102, 0.092], ["C", "2a", 0.4806, 0.4352, 0.7829], ["H", "2a", 0.0218, 0.7031, 0.168], ["H", "2a", 0.053, 0.796, 0.7513], ["H", "2a", 0.1015, 0.1112, 0.3729], ["H", "2a", 0.1213, 0.2472, 0.0048], ["H", "2a", 0.1884, 0.6276, 0.55], ["H", "2a", 0.1954, 0.8336, 0.9183], ["H", "2a", 0.209, 0.8729, 0.5554], ["H", "2a", 0.2293, 0.5714, 0.044], ["H", "2a", 0.2393, 0.3721, 0.2498], ["H", "2a", 0.2923, 0.3304, 0.7651], ["H", "2a", 0.3503, 0.3071, 0.6555], ["H", "2a", 0.3636, 0.7821, 0.4539], ["H", "2a", 0.3768, 0.709, 0.7916], ["H", "2a", 0.3932, 0.1508, 0.755], ["H", "2a", 0.3994, 0.9956, 0.0668], ["H", "2a", 0.4155, 0.6768, 0.6742], ["H", "2a", 0.4541, 0.4532, 0.9451], ["H", "2a", 0.4545, 0.7659, 0.0748], ["H", "2a", 0.4779, 0.2505, 0.2241], ["O", "2a", 0.2262, 0.4916, 0.2701], ["O", "2a", 0.2647, 0.1156, 0.1991], ["O", "2a", 0.3296, 0.3713, 0.4353], ["O", "2a", 0.4128, 0.867, 0.2747], ["N", "2a", 0.2229, 0.8887, 0.333], ["S", "2a", 0.0223, 0.7909, 0.4232]]}}, "values": {"formation_energy_eV_per_atom": -0.277, "energy_above_hull_meV_per_atom": 153, "cohesive_energy_eV_per_atom": 4.76, "band_gap_eV": 4.09, "gap_is_direct": false, "least_direct_gap_eV": 4.14, "density_g_per_cm3": 1.43, "volume_Å3_per_atom": 8.96, "magnetic_order": "none", "covalent_groups_of_non_metals_per_formula_unit": {"C15H19NO4S": 1}, "dimensions_of_bonding": 0, "is_polar": true, "nearest_neighbours_Å": {"H–O": 1.01, "C–H": 1.08, "C–O": 1.22, "C–N": 1.35, "C–C": 1.39, "C–S": 1.81}, "neighbours": {"C1": "3 C (2 at 1.39 and 1 at 1.50 Å)", "C2, C3, C5, C6 and C7": "1 H at 1.08 to 1.09 Å and 2 C at 1.39 Å (C–C–C 120°)", "C4": "1 H at 1.10 Å, 1 N at 1.47 Å, 1 C at 1.50 Å (N–C–C 116°) and 1 S at 1.83 Å", "C8": "2 H at 1.09 Å (110° apart), 1 C at 1.53 Å and 1 S at 1.81 Å (C–C–S 104°)", "C9": "1 H at 1.09 Å, 1 N at 1.46 Å and 2 C at 1.53 Å", "C10": "2 O at 1.22 and 1.32 Å (125° apart) and 1 C at 1.53 Å", "C11": "2 O at 1.24 and 1.33 Å and 1 N at 1.35 Å", "C12, C13 and C14": "3 H at 1.09 Å and 1 C at 1.52 Å", "C15": "1 O at 1.48 Å and 3 C at 1.52 Å", "H1, H2, H3, H4, H5, H6, H7, H8, H10, H11, H12, H13, H14, H15, H16, H17, H18 and H19": "1 C at 1.08 to 1.10 Å", "H9": "1 O at 1.01 Å, facing 1 O at 1.55 Å (O–H···O 174°)", "O1": "1 H at 1.01 Å and 1 C at 1.32 Å", "O2 and O3": "1 C at 1.22 to 1.24 Å", "O4": "2 C at 1.33 and 1.48 Å (121° apart)", "N": "3 C (1 at 1.35, 1 at 1.46 and 1 at 1.47 Å)", "S": "2 C at 1.81 and 1.83 Å (89° apart)"}, "lowest_mixture_of_other_formulas": [{"formula": "C", "share_of_atoms": 0.331}, {"formula": "H2O", "space_group": "R-3", "share_of_atoms": 0.3, "formation_energy_eV_per_atom": -1.067, "structure_is_from": "the Materials Project"}, {"formula": "CH4", "space_group": "I-43m", "share_of_atoms": 0.219, "formation_energy_eV_per_atom": -0.258, "structure_is_from": "the Materials Project"}, {"formula": "(NH4)2S", "space_group": "Fm-3m", "share_of_atoms": 0.103, "formation_energy_eV_per_atom": -0.377, "structure_is_from": "OQMD"}, {"formula": "(NH4)2S5", "space_group": "P2_1/c", "share_of_atoms": 0.047, "formation_energy_eV_per_atom": -0.3, "structure_is_from": "the Materials Project"}], "energy_above_that_mixture_meV_per_atom": 153}, "measured": ["Measured at an unlisted temperature: a = 10.308 Å, b = 6.379 Å, c = 12.174 Å and β = 100.71° (Song et al., RSC Adv., 2015; COD 7219629). The relaxed volume is 8.8% smaller. In the measured cell, the relaxed fractional coordinates put the farthest atom 0.53 Å from its measured place."], "notes_on_the_results": {"notes": ["DFT reaches this structure both by itself and after a learned potential has taken the relaxation's first steps. No distortion of lower symmetry was looked for, except any that an order of spins or orbitals brings, so the crystal may be unstable against one.", "Its volume ends 9% smaller than in the measured structure from which it began. The calculation leaves out thermal and zero-point expansion.", "The strongest bonds, judged by their lengths, form separate C₁₅H₁₉O₄NS groups, and the shortest contact between those is H–O at 1.55 Å. Between atoms other than H it is O–O at 2.56 Å.", "No moments survive from a start with parallel spins.", "The band gap is indirect, from the zone-boundary point k = (0.5, 0, 0) to a point near k = (0.48, 0.34, 0.02). The least direct gap lies at a point near k = (0.48, 0.17, −0.02). Here k is in the reciprocal axes of the conventional cell."]}, "run_times": {"relaxation_and_ground_state": ["The learned potential PET-MAD, first guess at the structure, which DFT may not use (80 atoms): 35 s on 4 vCPUs (Intel Xeon).", "r²SCAN+rVV10 single point, 2 runs (80 atoms, spin-polarised): 18 s (12 k-points) and 20 s (18 k-points) on 16 vCPUs (AMD EPYC).", "r²SCAN+rVV10 relaxation, 3 runs (80 atoms): from 39 s (60 k-points, 2 steps) to 50 s (12 k-points, 14 steps) on 16 vCPUs, summing to 2.2 min.", "r²SCAN+rVV10 single point with band energies, 3 runs (80 atoms, 18 k-points): from 21 s (bands at 30 k-points) to 46 s (bands at 47 k-points) on 16 vCPUs, summing to 1.8 min.", "Together these used 76 vCPU-minutes."]}}